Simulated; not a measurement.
{"formula": "MnSn2S3", "space_group": "Pnma", "property": "lattice thermal conductivity", "of": {"temperature_K": 300}, "method": {"name": "the phonons' Boltzmann equation with three-phonon, four-phonon and isotope scattering but none by spins, and wave-like tunnelling between branches, on forces from r²SCAN+rVV10", "program": "The DFT code, phono3py 4.13 and FourPhonon 1.3, with our own scripts for the force constants", "known_error": "Our test against measurement left out runs that failed such a check."}, "notes": ["The crystal is taken as perfectly ordered, and any mixing of its elements on one kind of site, as in a solid solution, would usually lower the conductivity, and greatly if their masses differ widely.", "An element's sites are numbered in the order in which the structure lists them.", "Wavevectors q are in the reciprocal axes of the conventional cell.", "The values leave out spin–orbit coupling.", "The remaining notes are on the crystal's structure and ground state.", "Without a U, the gap in r²SCAN+rVV10 of a compound with moments on an open d shell can be several times too narrow.", "r²SCAN+rVV10 can choose the wrong magnetic order, or give one to a crystal that really has none."], "caution": "Some of these results are doubtful; see the notes after them.", "structure": {"cell": {"a": 8.435, "b": 4.016, "c": 17.006}, "sites": [["Mn", "4c", 0.1282, 0.25, 0.1301], ["Sn", "4c", 0.0689, 0.25, 0.7364], ["Sn", "4c", 0.1949, 0.25, 0.456], ["S", "4c", 0.02, 0.25, 0.8903], ["S", "4c", 0.1462, 0.25, 0.2716], ["S", "4c", 0.3704, 0.25, 0.0579]], "relaxed_in": "r²SCAN+rVV10", "starting_structure": "a calculated one from the Alexandria database"}, "values": {"conductivity_W_per_m_K": null}, "ground_state": {"method": "r²SCAN+rVV10", "program": "dft", "energy_above_hull_meV_per_atom": 105, "magnetic_order": "antiferromagnetic"}, "notes_on_the_results": {"notes": ["The conductivity isn't settled, since much of the heat would pass by tunnelling between modes, which this method overestimates in a crystal of weakly bound layers, chains or molecules.", "The solution itself came to 0.91 W/(m K), as a mean over directions. That and the figures below may be far off, and count as no values. The force constants were fitted to the forces in 30 randomly displaced supercells, with Born charges found by perturbation theory with PBEsol+U, on the crystal as relaxed in that, with a U of 3.9 eV on Mn.", "By direction, the solution came to 0.83 W/(m K) along a, 1.29 along b and 0.61 along c. The lowest isn't settled, since much of it is tunnelling between modes, which this method overestimates across weakly bound layers or chains. The middle principal value, 0.83, may be too high, since 30% of it is tunnelling between modes, which this method overestimates across weakly bound chains or molecules.", "The forces are those of the antiferromagnetic state that was calculated, at 0 K. Its spins then have less symmetry than the crystal, so the fit averages the force constants over their domains, and misses the harmonic forces by 1.3%. Heat that the spins carry is left out, and so is their scattering of phonons. That scattering would lower the lattice's part, above all where the spins are disordered. In our test at 300 K, MnF₂, MnO and MnTe, and NiO and Fe₂O₃ with a U, came out at 0.7 to 1.4 times their measured conductivities, but Cr₂O₃ at 3.4 times.", "The heat capacity is 1.63 MJ/(m³ K). In displacements as large as classical thermal motion's, the cubic forces are 24% of the harmonic ones. The strongest bonds set that figure, which says little of a loosely held atom. Over all the modes, most of which carry little heat, the phonons' widths are on average 5.7% of their frequencies. Four-phonon collisions make 12% of the scattering of those that carry the heat.", "Half of the heat is carried by phonons below 32 cm⁻¹, and nine tenths below 149, in a spectrum that reaches 322. Half is carried by free paths of over 7.9 nm, in modes that hold 1.3% of the heat capacity. Half is carried by phonons that are faster than 1.5 km/s, and half by those that live longer than 5.8 ps. These medians follow whichever modes still carry the heat, so more scattering can raise them.", "By frequency, in steps of 20 cm⁻¹ from zero, the shares of the heat are 28, 32, 13, 9, 4, 2, 1, 3 and 3%, with 5% above 180. By branch, counted from the lowest at each wavevector, the first 6 carry 19, 16, 12, 4, 10 and 2%, and the other 66 together 38%.", "These are the 8 modes with the largest shares of the heat on this mesh of 273 wavevectors, each with its number of equivalent wavevectors, its frequency, speed and lifetime, and their joint share: branch 3 at q = (0, 1/13, 0), ×2, 22 cm⁻¹, 3.3 km/s, 16 ps, 2.7%; branch 1 at q = (0, 0, 1/3), ×2, 11 cm⁻¹, 1.6 km/s, 60 ps, 2.7%; branch 5 at q = (0, 1/13, 1/3), ×4, 29 cm⁻¹, 3.0 km/s, 12 ps, 2.7%; branch 3 at q = (0, 0, 1/3), ×2, 19 cm⁻¹, 2.8 km/s, 20 ps, 2.6%; branch 1 at q = (0, 1/13, 0), ×2, 11 cm⁻¹, 1.7 km/s, 56 ps, 2.4%; branch 5 at q = (1/7, 1/13, 0), ×4, 32 cm⁻¹, 3.1 km/s, 9.0 ps, 2.2%; branch 2 at q = (0, 1/13, 0), ×2, 15 cm⁻¹, 2.3 km/s, 26 ps, 2.1%; branch 5 at q = (1/7, 0, 1/3), ×4, 26 cm⁻¹, 2.6 km/s, 9.5 ps, 1.7%. The modes nearest Γ also stand for the longer waves that the mesh misses, so their shares, and those of the lowest frequencies, depend on the mesh.", "It would be 11% higher without four-phonon scattering, 1% higher with one isotope of each element, and 1% lower by relaxation times, which treat every collision as resisting the flow. Tunnelling between modes gives 26% of it, or 0.24 W/(m K), which is left out of the shares of the heat above. Our own correction for the longest sound waves, which phono3py's mesh samples poorly, gives 10% of the conductivity. In grains of 100 nm, whose walls scatter every phonon, it is 0.80 W/(m K), or 88% as much. That includes 0.24 W/(m K) of tunnelling, which was calculated again with the walls' scattering added to the modes' widths. Of the heat in those grains, tunnelling aside, half is carried below 37 cm⁻¹ and nine tenths below 159, and the lowest three branches carry 40%. Tunnelling isn't calculated again for the mean values without four-phonon scattering and with one isotope of each element, but is held at 0.24 W/(m K).", "By the fitted force constants, the lowest optical mode at Γ is 25 cm⁻¹, with 66% of its kinetic energy on Sn (37% on Sn1 and 30% on Sn2), 21% on S and 13% on Mn; and the lowest mode of the waves that double the cell, at q = (0, 0, 1/2), is 16 cm⁻¹, moving the atoms mostly along a, with 62% of its kinetic energy on Sn (32% on Sn2 and 31% on Sn1), 24% on S and 14% on Mn. Under 40 cm⁻¹ the fit can be off by tens of cm⁻¹, and can hide a weak instability. A mode can be low because its atoms are heavy, so these shares needn't show which atom is held most loosely.", "At 300 K its phonons are strongly damped. Heat then also shifts their frequencies, which is left out, and can change the value by a third or more.", "Its harmonic spectrum, by frozen waves, leaves it unsettled whether any mode is imaginary."]}, "run_times": {"this_property": ["Drawing of randomly displaced supercells: 3 s on 4 vCPUs (AMD EPYC).", "r²SCAN+rVV10 single point, 32 runs (spin-polarised): from 55 s (192 atoms, 1 k-point) to 5.1 min (144 atoms, 2×2×2 k-mesh) on 16 vCPUs, summing to 72 min.", "r²SCAN+rVV10 single point, 2 runs (240 atoms, 2×2×2 k-mesh, spin-polarised): 5.9 to 6.3 min each on 32 vCPUs (Intel Xeon).", "PBEsol+U single point, 3 runs (48 atoms, spin-polarised): from 17 s (8 k-points) to 40 s (48 k-points) on 16 vCPUs (Intel Xeon), summing to 76 s.", "PBEsol+U search for the lowest filling of the orbitals (48 atoms, 4 k-points, spin-polarised, light settings): 63 s on 4 vCPUs (Intel Xeon).", "PBEsol+U relaxation, 2 runs (48 atoms, spin-polarised): 56 s (48 k-points, 2 steps) and 70 s (16 k-points, 9 steps) on 16 vCPUs (Intel Xeon).", "PBEsol+U single point with band energies, 2 runs (48 atoms, 48 k-points, spin-polarised): 59 s (bands at 5 k-points) and 2.1 min (bands at 63 k-points) on 16 vCPUs (Intel Xeon).", "PBEsol+U DFPT permittivity and Born charges with their ground state (48 atoms, 48 k-points, further k-points of its own for the field's response, spin-polarised): 30 min on 16 vCPUs (Intel Xeon).", "phono3py and FourPhonon, phonon Boltzmann transport with three-phonon scattering and randomly sampled four-phonon processes, after a fit of force constants to given forces (24 atoms, 273 three-phonon q-points): 4.9 min on 16 vCPUs (Intel Xeon).", "Together these used 37 vCPU-hours."]}}